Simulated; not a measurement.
{"formula": "CsHgCdF6", "space_group": "C2/m", "property": "relaxed structure and formation energy", "method": {"name": "r²SCAN", "program": "dft", "known_error": "On oxides and halides in our tests, it missed measured formation enthalpies by 0.07 eV per atom and volumes by 1% on average. Its competing phases and elements may have used any of our builds. Put on one zero, their energies agreed within 0.13 meV per atom in nine of ten, but about one magnetic run in fifty ended in another state."}, "notes": ["A learned potential took the relaxation's first steps, and DFT finished it. No distortion of lower symmetry was looked for, except any that an order of spins or orbitals brings, so the crystal may be unstable against one.", "The values with spin–orbit coupling rest on a further run, with no atom moved and the spins started along c. All the others leave it out.", "The hull is built from a list of measured and predicted phases of these elements, in the same method. Most of those were relaxed by a learned potential and then loosely by DFT, which in a few left the potential's cell as it was.", "A label such as Cd1 counts that element's sites, in the structure's order.", "The formation energy is relative to bcc Cs, solid Hg, hcp Cd and F₂ molecules.", "Our list of phases has no other structure of this formula, so none was compared.", "Its gap is called direct or indirect in the zone of the magnetic cell, which is twice as large as the crystal's primitive cell and folds its bands.", "r²SCAN can choose the wrong magnetic order, or give one to a crystal that really has none."], "caution": "Some of these results are doubtful; see the notes after them.", "structure": {"cell": {"a": 12.897, "b": 8.027, "c": 7.875, "beta": 124.8}, "sites": [["Cs", "4i", 0.3586, 0, 0.6245], ["Hg", "4e", 0.25, 0.25, 0], ["Cd", "2a", 0, 0, 0], ["Cd", "2c", 0, 0, 0.5], ["F", "4i", 0.0781, 0, 0.3218], ["F", "4i", 0.2037, 0, 0.1074], ["F", "8j", 0.0823, 0.2972, 0.9627], ["F", "8j", 0.1514, 0.1937, 0.6788]], "relaxed_in": "r²SCAN", "before_relaxation": {"source": "a calculated one from the Alexandria database", "space_group": "Imma", "cell": {"a": 7.97, "b": 8.327, "c": 11.395}, "sites": [["Cs", "4e", 0, 0.25, 0.6105], ["Hg", "4a", 0, 0, 0], ["Cd", "4c", 0.25, 0.25, 0.25], ["F", "4e", 0, 0.25, 0.3305], ["F", "4e", 0, 0.25, 0.9218], ["F", "16j", 0.205, 0.047, 0.1236]]}}, "values": {"formation_energy_eV_per_atom": -2.075, "energy_above_hull_meV_per_atom": 42, "cohesive_energy_eV_per_atom": 2.91, "band_gap_eV": 0.73, "gap_is_direct": false, "least_direct_gap_eV": 0.78, "density_g_per_cm3": 5.56, "volume_Å3_per_atom": 18.6, "magnetic_order": "antiferromagnetic", "kind_of_order_is_decided_in_this_method": true, "net_moment_μB_per_formula_unit": 0.0, "formation_energy_with_spin_orbit_eV_per_atom": -2.079, "band_gap_with_spin_orbit_eV": 0.72, "dimensions_of_bonding": 3, "is_polar": false, "nearest_neighbours_Å": {"Hg–F": 2.04, "Cd–F": 2.13, "Cs–F": 2.99}, "neighbours": {"Cs": "10 F at 2.99 to 3.38 Å", "Hg": "6 F (2 at 2.04, 2 at 2.13 and 2 at 2.38 Å)", "Cd1": "8 F (2 at 2.13, 2 at 2.25 and 4 at 2.69 Å)", "Cd2": "6 F (2 at 2.15 and 4 at 2.25 Å) [CdF₆ octahedron, angles 81 to 99°]", "F1": "2 Cd at 2.13 and 2.15 Å (134° apart) and 1 Cs at 2.99 Å", "F2": "1 Cd at 2.25 Å, 2 Hg at 2.38 Å and 1 Cs at 3.36 Å", "F3": "1 Hg at 2.04 Å, 1 Cd at 2.69 Å (Hg–F–Cd 106°) and 2 Cs at 3.05 and 3.31 Å", "F4": "1 Hg at 2.13 Å, 1 Cd at 2.25 Å (Hg–F–Cd 127°) and 2 Cs at 3.32 and 3.38 Å"}, "shortest_distances_of_other_pairs_Å": {"Hg–Cd": 3.8, "Cd–Cd": 3.94}, "lowest_mixture_of_other_formulas": [{"formula": "CsHgF4", "space_group": "C2/c", "share_of_atoms": 0.667, "formation_energy_eV_per_atom": -1.927, "structure_is_from": "Alexandria"}, {"formula": "CdF2", "space_group": "Fm-3m", "share_of_atoms": 0.333, "formation_energy_eV_per_atom": -2.495, "structure_is_from": "the Materials Project"}], "energy_above_that_mixture_meV_per_atom": 42}, "notes_on_the_results": {"notes": ["The crystal's relaxation began in space group Imma with 18 atoms in the primitive cell, and didn't keep that symmetry.", "Through its 6 F, Hg shares edges with 2 Cd, and corners with 2 Hg (Hg–F–Hg 115°) and 2 Cd. Through its 8 F, Cd1 shares edges with 4 Hg, and corners with 2 Cd. Through its 6 F, Cd2 shares corners with 4 Hg and 2 Cd (Cd–F–Cd 134°). That count leaves out Cs.", "Against the structure on which the magnetic orders were first compared, the lowest one's relaxation strains the crystal by up to 2.5% and shifts atoms by up to 1.21 Å.", "At its size, the gap in r²SCAN is typically 20 to 40% too narrow, by our tests, and can be under half the real one."]}, "run_times": {"relaxation_and_ground_state": ["The learned potential PET-MAD, first guess at the structure, which DFT may not use (18 atoms): 12 s on 4 vCPUs (AMD EPYC).", "r²SCAN single point, 7 runs (18 atoms): from 18 s (3×3×3 k-mesh, spin-polarised) to 39 s (4×4×4 k-mesh, spin-polarised, light settings) on 4 vCPUs (Intel Xeon), summing to 3.1 min.", "r²SCAN single point, 24 runs (spin-polarised): from 9 s (18 atoms, 72 k-points, light settings) to 2.1 min (36 atoms, 192 k-points) on 16 vCPUs, summing to 13 min.", "r²SCAN relaxation, 9 runs (spin-polarised): from 13 s (18 atoms, 4×4×4 k-mesh, 2 steps) to 18 min (72 atoms, 36 k-points, 27 steps) on 16 vCPUs, summing to 28 min.", "r²SCAN single point with band energies, 3 runs (36 atoms, spin-polarised): from 24 s (24 k-points, bands at 10 k-points) to 86 s (192 k-points, bands at 46 k-points) on 16 vCPUs, summing to 2.9 min.", "r²SCAN+SOC single point with band energies (36 atoms, 24 k-points, bands at 10 k-points): 63 s on 16 vCPUs (Intel Xeon).", "Together these used 12 vCPU-hours."]}}